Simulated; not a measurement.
{"material": "amorphous Si₀.₈Ge₀.₂O₂ on GaN", "family": "amorphous insulators on GaN and silicon carbide", "design": {"channel": "GaN", "host": "Si", "guest": "Ge", "share": 0.2, "nitrogen": 0}, "what": "one periodic stack of amorphous Si₀.₈Ge₀.₂O₂ and GaN(0001), with two interfaces", "formula": "Ga120Ge8H18N120O89Si32", "method": "Quenched from the melt with the learned potential PET-MAD, and partly relaxed in r²SCAN with the channel's inner planes held. The barriers use this stack's line-up, HSE06 edges for the channel, and dielectric-dependent PBE0 edges for the vibrating glass. The channel is two mirrored halves, whose backs are capped with hydrogen and face each other across a gap.", "check_against_measurements": {"summary": "Barriers for holes were compared with 18 photoemission values from three groups, mostly of simple oxides on GaN. A change of insulator within one group's values was 0.63 eV off, against 1.03 eV for predicting no change, but among the metal oxides alone it was hardly better than predicting no change. Barriers for electrons failed the same check (1.6 eV off, no better than no change), and oxynitrides, the interface's own dipole and the other properties are unchecked.", "properties": {"barrier for holes": {"bar": "missed, with an error in a change of 0.63 eV, where 0.5 was allowed and predicting no change gives 1.03", "least_change_taken_as_resolved": "0.65 eV"}}, "failed": {"barrier for electrons": "an error in a change of 1.63 eV, against a bar of 0.50 and 1.60 for predicting no change"}}, "known_limit": "Against 12 measured cases on GaN and SiC, ten of this method's conduction edges were within about 0.8 eV, as often high as low. MgO's was about 3 eV too low, and that of an oxide of Al and Ti 1.5 eV too high. So a change in the barrier for electrons between insulators was no better than predicting none.", "caveats": ["By our own rule, a cell is partly crystallised if its cations' strongest Bragg peak is over half a perfect crystal's. Glassy ones have 0.15 to 0.4 of it, and some lie between.", "The hybrid's gaps of these glasses can miss those of real films by about 2 eV either way. Silica's is 9.9 eV against a measured 8.9 (Afanas'ev and Stesmans, 2000), and MgO's barriers on GaN are 2.3 eV for holes and 0.1 for electrons, against a measured 1.2 and 2.8 (Supardan and colleagues, 2019)."], "against_photoemission": "This very pair wasn't compared. In the check's SiO₂ on GaN, the barrier for holes is within 0.1 eV of the median of 2 series of measurements (whose values span 1.2 eV). This design may miss by another amount.", "quench_ps": 13.8, "partly_crystallised": false, "strongest_bragg_peak_of_the_cations": 0.188, "barriers_ev": {"electrons": 3.132, "holes": 2.602}, "r2scan_gap_at_one_k_point_ev": 2.281, "largest_force_left_ev_angstrom": 0.124, "structure_from_learned_potential": {"lattice_angstrom": [[9.567, 5.524, 0.0], [-9.567, 5.524, 0.0], [0.0, 0.0, 47.054]], "sites_fractional": [["Ga", 0.9875, 0.496, 0.5945], ["Ga", 0.166, 0.8317, 0.5981], ["Ga", 0.9951, 0.9959, 0.5967], ["Ga", 0.1634, 0.3391, 0.5945], ["Ga", 0.3323, 0.6701, 0.5946], ["Ga", 0.3241, 0.1592, 0.5986], ["Ga", 0.4833, 0.4828, 0.5959], ["Ga", 0.661, 0.8273, 0.5964], ["Ga", 0.4985, 0.0016, 0.5956], ["Ga", 0.6583, 0.3317, 0.5943], ["Ga", 0.8258, 0.663, 0.5981], ["Ga", 0.8241, 0.1584, 0.5962], ["N", 0.1582, 0.6603, 0.5825], ["N", 0.3293, 0.9958, 0.5825], ["N", 0.1591, 0.167, 0.5842], ["N", 0.3285, 0.5021, 0.5815], ["N", 0.5012, 0.8357, 0.5819], ["N", 0.4878, 0.3213, 0.5816], ["N", 0.6546, 0.6543, 0.5838], ["N", 0.8304, 0.9945, 0.5826], ["N", 0.6656, 0.1693, 0.5816], ["N", 0.8274, 0.5013, 0.5821], ["N", 0.9972, 0.8307, 0.584], ["N", 0.9918, 0.3294, 0.5832], ["Ga", 0.1657, 0.6665, 0.5412], ["Ga", 0.3328, 0.9995, 0.5416], ["Ga", 0.1662, 0.1662, 0.5417], ["Ga", 0.3334, 0.5009, 0.5405], ["Ga", 0.5009, 0.8343, 0.5409], ["Ga", 0.4979, 0.3312, 0.5408], ["Ga", 0.6652, 0.6647, 0.5419], ["Ga", 0.8333, 0.9992, 0.5412], ["Ga", 0.6665, 0.1669, 0.5408], ["Ga", 0.8326, 0.5009, 0.5408], ["Ga", 0.0002, 0.8328, 0.542], ["Ga", 0.9986, 0.3326, 0.5411], ["N", 0.0, 0.5, 0.5275], ["N", 0.1667, 0.8333, 0.5275], ["N", 0.0, 0.0, 0.5275], ["N", 0.1667, 0.3333, 0.5275], ["N", 0.3333, 0.6667, 0.5275], ["N", 0.3333, 0.1667, 0.5275], ["N", 0.5, 0.5, 0.5275], ["N", 0.6667, 0.8333, 0.5275], ["N", 0.5, 0.0, 0.5275], ["N", 0.6667, 0.3333, 0.5275], ["N", 0.8333, 0.6667, 0.5275], ["N", 0.8333, 0.1667, 0.5275], ["Ga", 0.0, 0.5, 0.4859], ["Ga", 0.1667, 0.8333, 0.4859], ["Ga", 0.0, 0.0, 0.4859], ["Ga", 0.1667, 0.3333, 0.4859], ["Ga", 0.3333, 0.6667, 0.4859], ["Ga", 0.3333, 0.1667, 0.4859], ["Ga", 0.5, 0.5, 0.4859], ["Ga", 0.6667, 0.8333, 0.4859], ["Ga", 0.5, 0.0, 0.4859], ["Ga", 0.6667, 0.3333, 0.4859], ["Ga", 0.8333, 0.6667, 0.4859], ["Ga", 0.8333, 0.1667, 0.4859], ["N", 0.1667, 0.6667, 0.4723], ["N", 0.3333, 1.0, 0.4723], ["N", 0.1667, 0.1667, 0.4723], ["N", 0.3333, 0.5, 0.4723], ["N", 0.5, 0.8333, 0.4723], ["N", 0.5, 0.3333, 0.4723], ["N", 0.6667, 0.6667, 0.4723], ["N", 0.8333, 1.0, 0.4723], ["N", 0.6667, 0.1667, 0.4723], ["N", 0.8333, 0.5, 0.4723], ["N", 0.0, 0.8333, 0.4723], ["N", 1.0, 0.3333, 0.4723], ["Ga", 0.1667, 0.6667, 0.4307], ["Ga", 0.3333, 1.0, 0.4307], ["Ga", 0.1667, 0.1667, 0.4307], ["Ga", 0.3333, 0.5, 0.4307], ["Ga", 0.5, 0.8333, 0.4307], ["Ga", 0.5, 0.3333, 0.4307], ["Ga", 0.6667, 0.6667, 0.4307], ["Ga", 0.8333, 1.0, 0.4307], ["Ga", 0.6667, 0.1667, 0.4307], ["Ga", 0.8333, 0.5, 0.4307], ["Ga", 0.0, 0.8333, 0.4307], ["Ga", 1.0, 0.3333, 0.4307], ["N", 0.0, 0.5, 0.4171], ["N", 0.1667, 0.8333, 0.4171], ["N", 0.0, 0.0, 0.4171], ["N", 0.1667, 0.3333, 0.4171], ["N", 0.3333, 0.6667, 0.4171], ["N", 0.3333, 0.1667, 0.4171], ["N", 0.5, 0.5, 0.4171], ["N", 0.6667, 0.8333, 0.4171], ["N", 0.5, 0.0, 0.4171], ["N", 0.6667, 0.3333, 0.4171], ["N", 0.8333, 0.6667, 0.4171], ["N", 0.8333, 0.1667, 0.4171], ["Ga", 0.0, 0.5, 0.3755], ["Ga", 0.1667, 0.8333, 0.3755], ["Ga", 0.0, 0.0, 0.3755], ["Ga", 0.1667, 0.3333, 0.3755], ["Ga", 0.3333, 0.6667, 0.3755], ["Ga", 0.3333, 0.1667, 0.3755], ["Ga", 0.5, 0.5, 0.3755], ["Ga", 0.6667, 0.8333, 0.3755], ["Ga", 0.5, 0.0, 0.3755], ["Ga", 0.6667, 0.3333, 0.3755], ["Ga", 0.8333, 0.6667, 0.3755], ["Ga", 0.8333, 0.1667, 0.3755], ["N", 0.1667, 0.6667, 0.3619], ["N", 0.3333, 1.0, 0.3619], ["N", 0.1667, 0.1667, 0.3619], ["N", 0.3333, 0.5, 0.3619], ["N", 0.5, 0.8333, 0.3619], ["N", 0.5, 0.3333, 0.3619], ["N", 0.6667, 0.6667, 0.3619], ["N", 0.8333, 1.0, 0.3619], ["N", 0.6667, 0.1667, 0.3619], ["N", 0.8333, 0.5, 0.3619], ["N", 0.0, 0.8333, 0.3619], ["N", 1.0, 0.3333, 0.3619], ["H", 0.3333, 1.0, 0.3402], ["H", 0.1667, 0.1667, 0.3402], ["H", 0.3333, 0.5, 0.3402], ["H", 0.5, 0.8333, 0.3402], ["H", 0.6667, 0.6667, 0.3402], ["H", 0.6667, 0.1667, 0.3402], ["H", 0.8333, 0.5, 0.3402], ["H", 0.0, 0.8333, 0.3402], ["H", 1.0, 0.3333, 0.3402], ["Ga", 0.0027, 0.5055, 0.0018], ["Ga", 0.1687, 0.8369, 0.0014], ["Ga", 0.9998, 0.0074, 0.9949], ["Ga", 0.1719, 0.3409, 0.0006], ["Ga", 0.3363, 0.6758, 0.0008], ["Ga", 0.3455, 0.1705, 0.9981], ["Ga", 0.5084, 0.506, 0.9993], ["Ga", 0.6668, 0.8356, 0.0014], ["Ga", 0.5068, 0.0061, 0.0032], ["Ga", 0.6691, 0.3379, 1.0], ["Ga", 0.8372, 0.6719, 0.0067], ["Ga", 0.8338, 0.1727, 0.9983], ["N", 0.1694, 0.6699, 0.0147], ["N", 0.3357, 0.0021, 0.0142], ["N", 0.1722, 0.1698, 0.0102], ["N", 0.3411, 0.5088, 0.0123], ["N", 0.5004, 0.8341, 0.016], ["N", 0.5029, 0.3388, 0.014], ["N", 0.6709, 0.6711, 0.0147], ["N", 0.8355, 0.0052, 0.012], ["N", 0.6735, 0.1758, 0.0149], ["N", 0.8353, 0.5046, 0.0144], ["N", 0.0021, 0.8432, 0.0128], ["N", 0.0038, 0.3371, 0.0143], ["Ga", 0.1675, 0.6669, 0.0557], ["Ga", 0.3341, 0.0009, 0.0553], ["Ga", 0.1676, 0.1665, 0.0536], ["Ga", 0.3348, 0.5015, 0.0547], ["Ga", 0.4997, 0.833, 0.0563], ["Ga", 0.5002, 0.3336, 0.0549], ["Ga", 0.6655, 0.6668, 0.0561], ["Ga", 0.8344, 0.0015, 0.0541], ["Ga", 0.6686, 0.1682, 0.0555], ["Ga", 0.833, 0.4987, 0.0561], ["Ga", 0.0017, 0.8368, 0.0554], ["Ga", 1.0, 0.3329, 0.0552], ["N", 0.0, 0.5, 0.0688], ["N", 0.1667, 0.8333, 0.0688], ["N", 0.0, 0.0, 0.0688], ["N", 0.1667, 0.3333, 0.0688], ["N", 0.3333, 0.6667, 0.0688], ["N", 0.3333, 0.1667, 0.0688], ["N", 0.5, 0.5, 0.0688], ["N", 0.6667, 0.8333, 0.0688], ["N", 0.5, 0.0, 0.0688], ["N", 0.6667, 0.3333, 0.0688], ["N", 0.8333, 0.6667, 0.0688], ["N", 0.8333, 0.1667, 0.0688], ["Ga", 0.0, 0.5, 0.1104], ["Ga", 0.1667, 0.8333, 0.1104], ["Ga", 0.0, 0.0, 0.1104], ["Ga", 0.1667, 0.3333, 0.1104], ["Ga", 0.3333, 0.6667, 0.1104], ["Ga", 0.3333, 0.1667, 0.1104], ["Ga", 0.5, 0.5, 0.1104], ["Ga", 0.6667, 0.8333, 0.1104], ["Ga", 0.5, 0.0, 0.1104], ["Ga", 0.6667, 0.3333, 0.1104], ["Ga", 0.8333, 0.6667, 0.1104], ["Ga", 0.8333, 0.1667, 0.1104], ["N", 0.1667, 0.6667, 0.124], ["N", 0.3333, 1.0, 0.124], ["N", 0.1667, 0.1667, 0.124], ["N", 0.3333, 0.5, 0.124], ["N", 0.5, 0.8333, 0.124], ["N", 0.5, 0.3333, 0.124], ["N", 0.6667, 0.6667, 0.124], ["N", 0.8333, 1.0, 0.124], ["N", 0.6667, 0.1667, 0.124], ["N", 0.8333, 0.5, 0.124], ["N", 0.0, 0.8333, 0.124], ["N", 1.0, 0.3333, 0.124], ["Ga", 0.1667, 0.6667, 0.1656], ["Ga", 0.3333, 1.0, 0.1656], ["Ga", 0.1667, 0.1667, 0.1656], ["Ga", 0.3333, 0.5, 0.1656], ["Ga", 0.5, 0.8333, 0.1656], ["Ga", 0.5, 0.3333, 0.1656], ["Ga", 0.6667, 0.6667, 0.1656], ["Ga", 0.8333, 1.0, 0.1656], ["Ga", 0.6667, 0.1667, 0.1656], ["Ga", 0.8333, 0.5, 0.1656], ["Ga", 0.0, 0.8333, 0.1656], ["Ga", 1.0, 0.3333, 0.1656], ["N", 0.0, 0.5, 0.1792], ["N", 0.1667, 0.8333, 0.1792], ["N", 0.0, 0.0, 0.1792], ["N", 0.1667, 0.3333, 0.1792], ["N", 0.3333, 0.6667, 0.1792], ["N", 0.3333, 0.1667, 0.1792], ["N", 0.5, 0.5, 0.1792], ["N", 0.6667, 0.8333, 0.1792], ["N", 0.5, 0.0, 0.1792], ["N", 0.6667, 0.3333, 0.1792], ["N", 0.8333, 0.6667, 0.1792], ["N", 0.8333, 0.1667, 0.1792], ["Ga", 0.0, 0.5, 0.2208], ["Ga", 0.1667, 0.8333, 0.2208], ["Ga", 0.0, 0.0, 0.2208], ["Ga", 0.1667, 0.3333, 0.2208], ["Ga", 0.3333, 0.6667, 0.2208], ["Ga", 0.3333, 0.1667, 0.2208], ["Ga", 0.5, 0.5, 0.2208], ["Ga", 0.6667, 0.8333, 0.2208], ["Ga", 0.5, 0.0, 0.2208], ["Ga", 0.6667, 0.3333, 0.2208], ["Ga", 0.8333, 0.6667, 0.2208], ["Ga", 0.8333, 0.1667, 0.2208], ["N", 0.1667, 0.6667, 0.2344], ["N", 0.3333, 1.0, 0.2344], ["N", 0.1667, 0.1667, 0.2344], ["N", 0.3333, 0.5, 0.2344], ["N", 0.5, 0.8333, 0.2344], ["N", 0.5, 0.3333, 0.2344], ["N", 0.6667, 0.6667, 0.2344], ["N", 0.8333, 1.0, 0.2344], ["N", 0.6667, 0.1667, 0.2344], ["N", 0.8333, 0.5, 0.2344], ["N", 0.0, 0.8333, 0.2344], ["N", 1.0, 0.3333, 0.2344], ["H", 0.3333, 1.0, 0.2561], ["H", 0.1667, 0.1667, 0.2561], ["H", 0.3333, 0.5, 0.2561], ["H", 0.5, 0.8333, 0.2561], ["H", 0.6667, 0.6667, 0.2561], ["H", 0.6667, 0.1667, 0.2561], ["H", 0.8333, 0.5, 0.2561], ["H", 0.0, 0.8333, 0.2561], ["H", 1.0, 0.3333, 0.2561], ["Si", 0.7134, 0.7502, 0.8396], ["O", 0.1548, 0.2089, 0.8096], ["O", 0.1456, 0.5897, 0.6691], ["Si", 0.5395, 0.5028, 0.9283], ["O", 0.5596, 0.5051, 0.7137], ["O", 0.0228, 0.5645, 0.7577], ["O", 0.9382, 0.7033, 0.7856], ["O", 0.5232, 0.0338, 0.6334], ["O", 0.7701, 0.6588, 0.8555], ["Si", 0.9615, 0.239, 0.7075], ["O", 0.3418, 0.9296, 0.9265], ["O", 0.6406, 0.0882, 0.7611], ["Si", 0.304, 0.2725, 0.7934], ["Si", 0.0132, 0.4525, 0.7812], ["Si", 0.837, 0.9341, 0.713], ["Si", 0.9535, 0.8408, 0.801], ["O", 0.169, 0.2082, 0.9225], ["O", 0.8691, 0.2712, 0.7287], ["O", 0.8452, 0.339, 0.7827], ["Ge", 0.0786, 0.0874, 0.8366], ["Si", 0.1062, 0.9357, 0.72], ["O", 0.6765, 0.3357, 0.9617], ["Si", 0.1434, 0.0474, 0.6566], ["O", 0.5515, 0.2023, 0.8493], ["O", 0.1713, 0.3927, 0.9624], ["O", 0.4432, 0.3989, 0.8648], ["O", 0.2877, 0.3092, 0.7611], ["O", 0.0878, 0.9654, 0.9094], ["O", 0.3479, 0.6923, 0.6327], ["O", 0.5499, 0.5141, 0.9619], ["O", 0.4836, 0.9002, 0.7244], ["O", 0.5123, 0.83, 0.7761], ["O", 0.3514, 0.4599, 0.6789], ["Si", 0.5786, 0.0721, 0.8525], ["O", 0.128, 0.6085, 0.863], ["O", 0.9854, 0.9701, 0.6398], ["O", 0.7918, 0.8039, 0.8082], ["O", 0.3938, 0.5025, 0.9185], ["O", 0.9318, 0.6396, 0.8918], ["Si", 0.2733, 0.3592, 0.6532], ["O", 0.246, 0.0342, 0.7387], ["O", 0.7296, 0.108, 0.8668], ["O", 0.1655, 0.7885, 0.6355], ["O", 0.1435, 0.8066, 0.9638], ["O", 0.8863, 0.0803, 0.6972], ["O", 0.1114, 0.282, 0.721], ["O", 0.3727, 0.3739, 0.6273], ["Si", 0.2445, 0.0091, 0.773], ["O", 0.1519, 0.3914, 0.6369], ["Si", 0.2112, 0.0155, 0.8856], ["Ge", 0.5103, 0.2893, 0.8762], ["O", 0.5065, 0.7111, 0.6956], ["Si", 0.4873, 0.9928, 0.9091], ["O", 0.3736, 0.1295, 0.8931], ["O", 0.5642, 0.9995, 0.9677], ["O", 0.5137, 0.3458, 0.9205], ["O", 0.3461, 0.152, 0.7902], ["O", 0.6485, 0.3856, 0.6308], ["Si", 0.4886, 0.8484, 0.6927], ["O", 0.1763, 0.2034, 0.6653], ["O", 0.0745, 0.3938, 0.9142], ["O", 0.0229, 0.9079, 0.8317], ["Si", 0.2381, 0.7839, 0.9417], ["Si", 0.0529, 0.4396, 0.6557], ["O", 0.254, 0.0666, 0.6328], ["O", 0.1974, 0.1184, 0.8627], ["Si", 0.958, 0.6647, 0.753], ["O", 0.6261, 0.9653, 0.6767], ["O", 0.7644, 0.4862, 0.6878], ["O", 0.1181, 0.4037, 0.7687], ["Si", 0.0969, 0.6989, 0.8857], ["Si", 0.594, 0.9321, 0.7495], ["Ge", 0.9958, 0.3691, 0.9481], ["Si", 0.6605, 0.0835, 0.6526], ["O", 0.1579, 0.6789, 0.916], ["O", 0.9735, 0.9524, 0.7293], ["O", 0.5502, 0.8911, 0.9187], ["O", 0.7403, 0.8775, 0.8605], ["O", 0.9961, 0.5101, 0.9631], ["O", 0.4009, 0.1626, 0.9619], ["O", 0.338, 0.5242, 0.7317], ["Si", 0.1981, 0.582, 0.8353], ["O", 0.8738, 0.2061, 0.96], ["O", 0.6492, 0.3321, 0.736], ["O", 0.0693, 0.5046, 0.8129], ["O", 0.6921, 0.4138, 0.8805], ["O", 0.4175, 0.4095, 0.8098], ["O", 0.7996, 0.8162, 0.6884], ["Si", 0.2553, 0.7345, 0.6524], ["O", 0.981, 0.3297, 0.6799], ["O", 0.6809, 0.8237, 0.6348], ["O", 0.979, 0.0065, 0.9563], ["O", 0.0805, 0.9592, 0.781], ["Ge", 0.2213, 0.3815, 0.9256], ["O", 0.693, 0.2227, 0.6715], ["Si", 0.8283, 0.0384, 0.8713], ["O", 0.5489, 0.9981, 0.8217], ["Ge", 0.4177, 0.8693, 0.8007], ["O", 0.3497, 0.8314, 0.6782], ["O", 0.1805, 0.8616, 0.8751], ["O", 0.3516, 0.7421, 0.9594], ["Ge", 0.8146, 0.8148, 0.6514], ["O", 0.6773, 0.6092, 0.9098], ["O", 0.9268, 0.4405, 0.6368], ["Si", 0.4445, 0.5519, 0.7055], ["Si", 0.0234, 0.0547, 0.9238], ["O", 0.833, 0.6797, 0.6374], ["O", 0.6145, 0.7868, 0.9644], ["O", 0.3173, 0.7269, 0.8219], ["Si", 0.6906, 0.4775, 0.7185], ["O", 0.2752, 0.4921, 0.8437], ["O", 0.4684, 0.9642, 0.8755], ["O", 0.8993, 0.0492, 0.9029], ["O", 0.1317, 0.9639, 0.6858], ["Ge", 0.7523, 0.3885, 0.6579], ["Si", 0.7679, 0.5806, 0.8848], ["Si", 0.2127, 0.383, 0.7456], ["O", 0.582, 0.1527, 0.9204], ["Ge", 0.7444, 0.2617, 0.752], ["O", 0.7195, 0.9084, 0.737], ["Si", 0.5307, 0.8572, 0.952], ["Si", 0.4205, 0.487, 0.8395], ["O", 0.0636, 0.7794, 0.7304], ["Si", 0.5404, 0.241, 0.9426], ["O", 0.5461, 0.6479, 0.8363], ["O", 0.8009, 0.1288, 0.6343], ["O", 0.9527, 0.1235, 0.8484], ["O", 0.297, 0.9018, 0.7825], ["O", 0.8044, 0.5989, 0.7388]]}, "structure_after_r2scan": {"lattice_angstrom": [[9.567, 5.524, 0.0], [-9.567, 5.524, 0.0], [0.0, 0.0, 47.054]], "sites_fractional": [["Ga", 0.9904, 0.4951, 0.5945], ["Ga", 0.1688, 0.8308, 0.5985], ["Ga", 0.998, 0.9955, 0.5968], ["Ga", 0.1665, 0.3388, 0.5945], ["Ga", 0.3351, 0.6697, 0.5947], ["Ga", 0.327, 0.1591, 0.5986], ["Ga", 0.4869, 0.4832, 0.596], ["Ga", 0.6639, 0.827, 0.5965], ["Ga", 0.5012, 0.0012, 0.5958], ["Ga", 0.6613, 0.3314, 0.5943], ["Ga", 0.829, 0.6627, 0.598], ["Ga", 0.8263, 0.1575, 0.5962], ["N", 0.1609, 0.6598, 0.5826], ["N", 0.3315, 0.9951, 0.5827], ["N", 0.1617, 0.1666, 0.5843], ["N", 0.3314, 0.5017, 0.5816], ["N", 0.5038, 0.8355, 0.5821], ["N", 0.4908, 0.3217, 0.5817], ["N", 0.6579, 0.6545, 0.5838], ["N", 0.8331, 0.994, 0.5826], ["N", 0.668, 0.1688, 0.5816], ["N", 0.8304, 0.5008, 0.5821], ["N", 0.0006, 0.8308, 0.584], ["N", 0.9943, 0.3286, 0.5833], ["Ga", 0.1659, 0.6664, 0.5413], ["Ga", 0.3331, 0.9994, 0.5417], ["Ga", 0.1662, 0.1662, 0.5417], ["Ga", 0.3337, 0.5009, 0.5406], ["Ga", 0.5011, 0.8344, 0.5411], ["Ga", 0.4981, 0.3312, 0.5409], ["Ga", 0.6654, 0.6647, 0.5419], ["Ga", 0.8335, 0.9991, 0.5413], ["Ga", 0.6666, 0.1669, 0.5408], ["Ga", 0.8329, 0.501, 0.5408], ["Ga", 0.0004, 0.8328, 0.5421], ["Ga", 0.9987, 0.3325, 0.5411], ["N", 0.0, 0.5, 0.5275], ["N", 0.1667, 0.8333, 0.5275], ["N", 0.0, 0.0, 0.5275], ["N", 0.1667, 0.3333, 0.5275], ["N", 0.3333, 0.6667, 0.5275], ["N", 0.3333, 0.1667, 0.5275], ["N", 0.5, 0.5, 0.5275], ["N", 0.6667, 0.8333, 0.5275], ["N", 0.5, 0.0, 0.5275], ["N", 0.6667, 0.3333, 0.5275], ["N", 0.8333, 0.6667, 0.5275], ["N", 0.8333, 0.1667, 0.5275], ["Ga", 0.0, 0.5, 0.4859], ["Ga", 0.1667, 0.8333, 0.4859], ["Ga", 0.0, 0.0, 0.4859], ["Ga", 0.1667, 0.3333, 0.4859], ["Ga", 0.3333, 0.6667, 0.4859], ["Ga", 0.3333, 0.1667, 0.4859], ["Ga", 0.5, 0.5, 0.4859], ["Ga", 0.6667, 0.8333, 0.4859], ["Ga", 0.5, 0.0, 0.4859], ["Ga", 0.6667, 0.3333, 0.4859], ["Ga", 0.8333, 0.6667, 0.4859], ["Ga", 0.8333, 0.1667, 0.4859], ["N", 0.1667, 0.6667, 0.4723], ["N", 0.3333, 1.0, 0.4723], ["N", 0.1667, 0.1667, 0.4723], ["N", 0.3333, 0.5, 0.4723], ["N", 0.5, 0.8333, 0.4723], ["N", 0.5, 0.3333, 0.4723], ["N", 0.6667, 0.6667, 0.4723], ["N", 0.8333, 1.0, 0.4723], ["N", 0.6667, 0.1667, 0.4723], ["N", 0.8333, 0.5, 0.4723], ["N", 0.0, 0.8333, 0.4723], ["N", 1.0, 0.3333, 0.4723], ["Ga", 0.1667, 0.6667, 0.4307], ["Ga", 0.3333, 1.0, 0.4307], ["Ga", 0.1667, 0.1667, 0.4307], ["Ga", 0.3333, 0.5, 0.4307], ["Ga", 0.5, 0.8333, 0.4307], ["Ga", 0.5, 0.3333, 0.4307], ["Ga", 0.6667, 0.6667, 0.4307], ["Ga", 0.8333, 1.0, 0.4307], ["Ga", 0.6667, 0.1667, 0.4307], ["Ga", 0.8333, 0.5, 0.4307], ["Ga", 0.0, 0.8333, 0.4307], ["Ga", 1.0, 0.3333, 0.4307], ["N", 0.0, 0.5, 0.4171], ["N", 0.1667, 0.8333, 0.4171], ["N", 0.0, 0.0, 0.4171], ["N", 0.1667, 0.3333, 0.4171], ["N", 0.3333, 0.6667, 0.4171], ["N", 0.3333, 0.1667, 0.4171], ["N", 0.5, 0.5, 0.4171], ["N", 0.6667, 0.8333, 0.4171], ["N", 0.5, 0.0, 0.4171], ["N", 0.6667, 0.3333, 0.4171], ["N", 0.8333, 0.6667, 0.4171], ["N", 0.8333, 0.1667, 0.4171], ["Ga", 0.0, 0.5, 0.3755], ["Ga", 0.1667, 0.8333, 0.3755], ["Ga", 0.0, 0.0, 0.3755], ["Ga", 0.1667, 0.3333, 0.3755], ["Ga", 0.3333, 0.6667, 0.3755], ["Ga", 0.3333, 0.1667, 0.3755], ["Ga", 0.5, 0.5, 0.3755], ["Ga", 0.6667, 0.8333, 0.3755], ["Ga", 0.5, 0.0, 0.3755], ["Ga", 0.6667, 0.3333, 0.3755], ["Ga", 0.8333, 0.6667, 0.3755], ["Ga", 0.8333, 0.1667, 0.3755], ["N", 0.1667, 0.6667, 0.3619], ["N", 0.3333, 1.0, 0.3619], ["N", 0.1667, 0.1667, 0.3619], ["N", 0.3333, 0.5, 0.3619], ["N", 0.5, 0.8333, 0.3619], ["N", 0.5, 0.3333, 0.3619], ["N", 0.6667, 0.6667, 0.3619], ["N", 0.8333, 1.0, 0.3619], ["N", 0.6667, 0.1667, 0.3619], ["N", 0.8333, 0.5, 0.3619], ["N", 0.0, 0.8333, 0.3619], ["N", 1.0, 0.3333, 0.3619], ["H", 0.3333, 1.0, 0.3402], ["H", 0.1667, 0.1667, 0.3402], ["H", 0.3333, 0.5, 0.3402], ["H", 0.5, 0.8333, 0.3402], ["H", 0.6667, 0.6667, 0.3402], ["H", 0.6667, 0.1667, 0.3402], ["H", 0.8333, 0.5, 0.3402], ["H", 0.0, 0.8333, 0.3402], ["H", 1.0, 0.3333, 0.3402], ["Ga", 0.0024, 0.5048, 0.0012], ["Ga", 0.1686, 0.8359, 0.0009], ["Ga", 0.9998, 0.0065, 0.9945], ["Ga", 0.1715, 0.3402, 0.0001], ["Ga", 0.3363, 0.675, 0.0005], ["Ga", 0.3455, 0.1696, 0.9978], ["Ga", 0.5079, 0.5052, 0.9988], ["Ga", 0.6667, 0.8351, 0.001], ["Ga", 0.5071, 0.0056, 0.0028], ["Ga", 0.6686, 0.3371, 0.9994], ["Ga", 0.8366, 0.6711, 0.0055], ["Ga", 0.8334, 0.1721, 0.9978], ["N", 0.1692, 0.669, 0.0144], ["N", 0.3359, 0.0011, 0.0139], ["N", 0.1722, 0.1694, 0.01], ["N", 0.3409, 0.5079, 0.0122], ["N", 0.5004, 0.8336, 0.0158], ["N", 0.503, 0.3385, 0.0138], ["N", 0.6706, 0.6703, 0.0144], ["N", 0.8358, 0.0049, 0.0117], ["N", 0.6734, 0.1754, 0.0146], ["N", 0.8351, 0.5042, 0.014], ["N", 0.0019, 0.842, 0.0125], ["N", 0.0036, 0.3366, 0.0139], ["Ga", 0.1676, 0.6668, 0.0555], ["Ga", 0.3342, 0.0009, 0.0551], ["Ga", 0.1676, 0.1665, 0.0534], ["Ga", 0.3348, 0.5015, 0.0545], ["Ga", 0.4996, 0.833, 0.0561], ["Ga", 0.5002, 0.3336, 0.0547], ["Ga", 0.6654, 0.6668, 0.0558], ["Ga", 0.8344, 0.0016, 0.0538], ["Ga", 0.6686, 0.1683, 0.0553], ["Ga", 0.8329, 0.4986, 0.0557], ["Ga", 0.0016, 0.8368, 0.0551], ["Ga", 0.9999, 0.3329, 0.0549], ["N", 0.0, 0.5, 0.0688], ["N", 0.1667, 0.8333, 0.0688], ["N", 0.0, 0.0, 0.0688], ["N", 0.1667, 0.3333, 0.0688], ["N", 0.3333, 0.6667, 0.0688], ["N", 0.3333, 0.1667, 0.0688], ["N", 0.5, 0.5, 0.0688], ["N", 0.6667, 0.8333, 0.0688], ["N", 0.5, 0.0, 0.0688], ["N", 0.6667, 0.3333, 0.0688], ["N", 0.8333, 0.6667, 0.0688], ["N", 0.8333, 0.1667, 0.0688], ["Ga", 0.0, 0.5, 0.1104], ["Ga", 0.1667, 0.8333, 0.1104], ["Ga", 0.0, 0.0, 0.1104], ["Ga", 0.1667, 0.3333, 0.1104], ["Ga", 0.3333, 0.6667, 0.1104], ["Ga", 0.3333, 0.1667, 0.1104], ["Ga", 0.5, 0.5, 0.1104], ["Ga", 0.6667, 0.8333, 0.1104], ["Ga", 0.5, 0.0, 0.1104], ["Ga", 0.6667, 0.3333, 0.1104], ["Ga", 0.8333, 0.6667, 0.1104], ["Ga", 0.8333, 0.1667, 0.1104], ["N", 0.1667, 0.6667, 0.124], ["N", 0.3333, 1.0, 0.124], ["N", 0.1667, 0.1667, 0.124], ["N", 0.3333, 0.5, 0.124], ["N", 0.5, 0.8333, 0.124], ["N", 0.5, 0.3333, 0.124], ["N", 0.6667, 0.6667, 0.124], ["N", 0.8333, 1.0, 0.124], ["N", 0.6667, 0.1667, 0.124], ["N", 0.8333, 0.5, 0.124], ["N", 0.0, 0.8333, 0.124], ["N", 1.0, 0.3333, 0.124], ["Ga", 0.1667, 0.6667, 0.1656], ["Ga", 0.3333, 1.0, 0.1656], ["Ga", 0.1667, 0.1667, 0.1656], ["Ga", 0.3333, 0.5, 0.1656], ["Ga", 0.5, 0.8333, 0.1656], ["Ga", 0.5, 0.3333, 0.1656], ["Ga", 0.6667, 0.6667, 0.1656], ["Ga", 0.8333, 1.0, 0.1656], ["Ga", 0.6667, 0.1667, 0.1656], ["Ga", 0.8333, 0.5, 0.1656], ["Ga", 0.0, 0.8333, 0.1656], ["Ga", 1.0, 0.3333, 0.1656], ["N", 0.0, 0.5, 0.1792], ["N", 0.1667, 0.8333, 0.1792], ["N", 0.0, 0.0, 0.1792], ["N", 0.1667, 0.3333, 0.1792], ["N", 0.3333, 0.6667, 0.1792], ["N", 0.3333, 0.1667, 0.1792], ["N", 0.5, 0.5, 0.1792], ["N", 0.6667, 0.8333, 0.1792], ["N", 0.5, 0.0, 0.1792], ["N", 0.6667, 0.3333, 0.1792], ["N", 0.8333, 0.6667, 0.1792], ["N", 0.8333, 0.1667, 0.1792], ["Ga", 0.0, 0.5, 0.2208], ["Ga", 0.1667, 0.8333, 0.2208], ["Ga", 0.0, 0.0, 0.2208], ["Ga", 0.1667, 0.3333, 0.2208], ["Ga", 0.3333, 0.6667, 0.2208], ["Ga", 0.3333, 0.1667, 0.2208], ["Ga", 0.5, 0.5, 0.2208], ["Ga", 0.6667, 0.8333, 0.2208], ["Ga", 0.5, 0.0, 0.2208], ["Ga", 0.6667, 0.3333, 0.2208], ["Ga", 0.8333, 0.6667, 0.2208], ["Ga", 0.8333, 0.1667, 0.2208], ["N", 0.1667, 0.6667, 0.2344], ["N", 0.3333, 1.0, 0.2344], ["N", 0.1667, 0.1667, 0.2344], ["N", 0.3333, 0.5, 0.2344], ["N", 0.5, 0.8333, 0.2344], ["N", 0.5, 0.3333, 0.2344], ["N", 0.6667, 0.6667, 0.2344], ["N", 0.8333, 1.0, 0.2344], ["N", 0.6667, 0.1667, 0.2344], ["N", 0.8333, 0.5, 0.2344], ["N", 0.0, 0.8333, 0.2344], ["N", 1.0, 0.3333, 0.2344], ["H", 0.3333, 1.0, 0.2561], ["H", 0.1667, 0.1667, 0.2561], ["H", 0.3333, 0.5, 0.2561], ["H", 0.5, 0.8333, 0.2561], ["H", 0.6667, 0.6667, 0.2561], ["H", 0.6667, 0.1667, 0.2561], ["H", 0.8333, 0.5, 0.2561], ["H", 0.0, 0.8333, 0.2561], ["H", 1.0, 0.3333, 0.2561], ["Si", 0.7146, 0.7456, 0.8391], ["O", 0.1552, 0.2036, 0.8093], ["O", 0.1504, 0.5881, 0.6695], ["Si", 0.5376, 0.4994, 0.9277], ["O", 0.565, 0.5021, 0.7135], ["O", 0.0281, 0.5615, 0.7574], ["O", 0.9419, 0.6991, 0.7853], ["O", 0.5267, 0.0318, 0.6336], ["O", 0.7707, 0.6542, 0.8552], ["Si", 0.9666, 0.2364, 0.7076], ["O", 0.3411, 0.9267, 0.9259], ["O", 0.646, 0.0853, 0.7611], ["Si", 0.3051, 0.2673, 0.7934], ["Si", 0.018, 0.4497, 0.7809], ["Si", 0.8422, 0.9316, 0.7131], ["Si", 0.9558, 0.836, 0.8007], ["O", 0.1678, 0.205, 0.9219], ["O", 0.8744, 0.2687, 0.7286], ["O", 0.8504, 0.3363, 0.7824], ["Ge", 0.0784, 0.0825, 0.8362], ["Si", 0.1112, 0.9329, 0.72], ["O", 0.6749, 0.3335, 0.9612], ["Si", 0.1483, 0.0467, 0.6567], ["O", 0.5517, 0.199, 0.8488], ["O", 0.169, 0.3888, 0.9617], ["O", 0.4439, 0.3958, 0.8646], ["O", 0.2909, 0.3046, 0.7611], ["O", 0.0877, 0.9616, 0.9091], ["O", 0.3511, 0.6905, 0.6327], ["O", 0.5479, 0.5116, 0.9614], ["O", 0.489, 0.8977, 0.7246], ["O", 0.5171, 0.8268, 0.7762], ["O", 0.3568, 0.4583, 0.679], ["Si", 0.5795, 0.0692, 0.8521], ["O", 0.1293, 0.6056, 0.8627], ["O", 0.9904, 0.9696, 0.6399], ["O", 0.7938, 0.7989, 0.8078], ["O", 0.3921, 0.4993, 0.9179], ["O", 0.9318, 0.6357, 0.8916], ["Si", 0.2783, 0.3583, 0.6533], ["O", 0.2504, 0.0313, 0.7387], ["O", 0.7297, 0.104, 0.8664], ["O", 0.1699, 0.7874, 0.6359], ["O", 0.1436, 0.8043, 0.9634], ["O", 0.8914, 0.0778, 0.6971], ["O", 0.1165, 0.2792, 0.7209], ["O", 0.3771, 0.373, 0.6273], ["Si", 0.2475, 0.0049, 0.773], ["O", 0.1574, 0.391, 0.6371], ["Si", 0.2113, 0.0117, 0.8852], ["Ge", 0.5103, 0.2857, 0.8758], ["O", 0.5119, 0.7087, 0.6957], ["Si", 0.4865, 0.9905, 0.9085], ["O", 0.3735, 0.126, 0.8927], ["O", 0.5628, 0.9989, 0.9671], ["O", 0.5112, 0.3422, 0.9201], ["O", 0.3478, 0.1472, 0.7905], ["O", 0.6539, 0.3835, 0.6311], ["Si", 0.4937, 0.8459, 0.6929], ["O", 0.1813, 0.2027, 0.6654], ["O", 0.0723, 0.3903, 0.9135], ["O", 0.0242, 0.9033, 0.8315], ["Si", 0.2378, 0.7814, 0.9412], ["Si", 0.0582, 0.4383, 0.6561], ["O", 0.2581, 0.0665, 0.6328], ["O", 0.1974, 0.1141, 0.8623], ["Si", 0.9631, 0.6614, 0.7527], ["O", 0.6306, 0.9629, 0.6767], ["O", 0.7705, 0.4841, 0.6877], ["O", 0.123, 0.4008, 0.7686], ["Si", 0.0968, 0.6951, 0.8854], ["Si", 0.5994, 0.9292, 0.7497], ["Ge", 0.9942, 0.3672, 0.9474], ["Si", 0.664, 0.0811, 0.6528], ["O", 0.1579, 0.6755, 0.9157], ["O", 0.9787, 0.9497, 0.7293], ["O", 0.5502, 0.8898, 0.9182], ["O", 0.7406, 0.873, 0.8599], ["O", 0.9972, 0.5096, 0.9624], ["O", 0.3998, 0.1599, 0.9617], ["O", 0.3435, 0.5212, 0.7318], ["Si", 0.2008, 0.5798, 0.8352], ["O", 0.8705, 0.205, 0.9594], ["O", 0.6546, 0.3285, 0.7356], ["O", 0.0731, 0.5023, 0.8127], ["O", 0.6919, 0.4098, 0.8805], ["O", 0.4182, 0.4048, 0.8098], ["O", 0.8046, 0.8138, 0.6884], ["Si", 0.2597, 0.7329, 0.6528], ["O", 0.9862, 0.3278, 0.68], ["O", 0.6863, 0.8238, 0.6349], ["O", 0.9789, 0.004, 0.9559], ["O", 0.083, 0.9543, 0.7807], ["Ge", 0.2192, 0.3781, 0.9249], ["O", 0.6972, 0.2203, 0.6717], ["Si", 0.828, 0.0338, 0.8707], ["O", 0.551, 0.9951, 0.8213], ["Ge", 0.421, 0.8656, 0.8004], ["O", 0.3547, 0.8293, 0.6785], ["O", 0.1806, 0.8578, 0.8749], ["O", 0.3518, 0.7409, 0.959], ["Ge", 0.8195, 0.8141, 0.6515], ["O", 0.6762, 0.6051, 0.9093], ["O", 0.9329, 0.44, 0.6369], ["Si", 0.4502, 0.5495, 0.7057], ["Si", 0.0228, 0.0508, 0.9233], ["O", 0.8372, 0.679, 0.6372], ["O", 0.6154, 0.7878, 0.964], ["O", 0.3204, 0.7243, 0.8217], ["Si", 0.6958, 0.4744, 0.7184], ["O", 0.277, 0.4893, 0.8436], ["O", 0.4686, 0.9613, 0.875], ["O", 0.8986, 0.0445, 0.9024], ["O", 0.1368, 0.9623, 0.6858], ["Ge", 0.758, 0.3859, 0.658], ["Si", 0.7679, 0.5765, 0.8845], ["Si", 0.2176, 0.3799, 0.7456], ["O", 0.5804, 0.1503, 0.92], ["Ge", 0.7495, 0.2586, 0.752], ["O", 0.7247, 0.9054, 0.7371], ["Si", 0.5305, 0.8568, 0.9515], ["Si", 0.4215, 0.4836, 0.8392], ["O", 0.0686, 0.7765, 0.7302], ["Si", 0.5386, 0.2382, 0.9421], ["O", 0.5475, 0.6439, 0.8357], ["O", 0.804, 0.1274, 0.6342], ["O", 0.9524, 0.1186, 0.8479], ["O", 0.3, 0.8974, 0.7823], ["O", 0.8098, 0.5957, 0.7385]]}, "definitions": "The barrier for holes is the channel's valence edge less the insulator's, and that for electrons is the insulator's conduction edge less the channel's. By our own rule, the glass's valence edge passes over one filled level for every 20 anions, which in oxides usually puts it 0.2 to 0.7 eV under the highest, and with nitrogen can put it further. Its conduction edge passes over up to as many empty levels that are spread over fewer than ten atoms.", "run_times": ["r²SCAN and HSE06 on the channel's crystal (4 atoms): 11 s on 16 vCPUs (Intel Xeon).", "melt, quench and vibrations of the glass with PET-MAD, 6 runs (120 atoms): 2,476 to 2,564 s each on 4 vCPUs (AMD EPYC).", "r²SCAN relaxation of the glass in the DFT code, 5 runs (120 atoms): 98 to 581 s each on 16 vCPUs (AMD EPYC, Intel Xeon).", "levels of the glass in the DFT code, once with HSE06 and twice with dielectric-dependent PBE0, 5 runs (120 atoms): 268 to 457 s each on 16 vCPUs (AMD EPYC, Intel Xeon).", "r²SCAN relaxation of the glass in the DFT code, with no result: 325 s on 16 vCPUs (AMD EPYC).", "melt and quench of the insulator on the channel with PET-MAD, 10 runs (297 atoms): 1,249 to 1,980 s each on 16 vCPUs (AMD EPYC).", "r²SCAN relaxation of the stack in the DFT code, 10 runs (387 atoms): 276 to 650 s each on 16 vCPUs (AMD EPYC, Intel Xeon)."]}